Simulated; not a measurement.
{"material": "amorphous In₅₁Si₂₇Ge₂₂ oxide", "nominal_atomic_percent": {"Ge": 8.01, "In": 18.58, "O": 63.57, "Si": 9.84}, "how_its_cells_were_made": "The learned potential PET-MAD-S 1.6 cooled 6 melts of about 99 atoms (starting temperature 3700 to 4000 K) at 81 to 89 K/ps, with its pressure corrected to DFT's, to 45% of their starting temperature, and then to 300 K in a few ps. VASP, in r²SCAN+rVV10 without spin, then relaxed each glass's atoms and volume at 0 K. Springs kept the hot anions from pairing. So fast a quench leaves more disorder than a real glass has, and the composition may really crystallise or unmix.", "cell": "Number 5 of 6. One cell's values scatter about the glass's.", "atoms_in_the_cell": {"Ge": 8, "In": 18, "O": 63, "Si": 10}, "structure": {"method": "A learned potential's quench, last relaxed in r²SCAN+rVV10 by our DFT code.", "cubic_cell_side_angstrom": 11.063, "positions_angstrom": {"Ge": [[6.8, 10.75, 1.93], [8.67, 1.21, 3.82], [6.0, 6.85, 5.51], [10.65, 10.18, 5.05], [8.19, 6.73, 1.54], [0.77, 3.66, 1.47], [2.78, 2.71, 7.53], [10.32, 1.11, 1.25]], "In": [[2.44, 1.86, 10.6], [4.52, 2.39, 1.66], [2.78, 10.91, 2.74], [7.52, 1.5, 10.8], [5.1, 3.78, 9.17], [6.97, 7.57, 8.33], [2.51, 6.32, 3.38], [11.06, 8.8, 2.25], [5.9, 10.11, 5.18], [10.87, 8.51, 8.02], [2.47, 9.29, 5.56], [5.21, 0.04, 8.28], [8.2, 11.05, 7.53], [2.3, 3.09, 4.3], [2.81, 6.08, 6.74], [10.76, 1.3, 9.07], [8.73, 7.89, 5.34], [9.03, 9.2, 10.48]], "O": [[1.14, 3.51, 10.89], [6.16, 5.48, 4.49], [7.0, 0.97, 8.9], [9.55, 4.45, 6.54], [5.35, 3.08, 5.18], [1.97, 4.32, 2.62], [6.79, 8.31, 10.25], [4.05, 3.16, 10.81], [0.61, 1.96, 2.04], [8.79, 4.28, 9.02], [9.75, 10.55, 8.86], [5.61, 9.57, 2.36], [5.07, 4.07, 2.63], [4.44, 8.06, 9.09], [6.67, 8.25, 4.62], [6.49, 9.59, 7.3], [6.44, 5.55, 9.19], [6.57, 7.08, 1.96], [4.3, 1.94, 8.14], [10.38, 4.51, 1.94], [3.54, 4.84, 4.71], [3.38, 0.72, 0.96], [9.01, 7.96, 8.77], [10.38, 6.99, 6.39], [10.01, 8.84, 4.03], [8.95, 6.28, 3.11], [7.47, 10.93, 3.61], [1.75, 9.45, 1.26], [4.54, 8.09, 0.58], [0.56, 6.78, 2.58], [8.94, 1.77, 2.21], [0.6, 9.82, 6.49], [0.16, 8.83, 10.24], [9.4, 2.03, 7.65], [9.07, 9.87, 6.07], [4.68, 7.05, 6.57], [3.5, 4.33, 7.84], [1.62, 2.03, 8.67], [2.0, 7.79, 7.95], [3.97, 10.18, 4.46], [9.64, 1.79, 10.81], [6.8, 3.44, 10.51], [10.17, 0.77, 4.59], [7.77, 10.54, 0.5], [7.46, 6.68, 6.53], [10.2, 10.48, 1.45], [2.51, 9.72, 9.71], [6.47, 0.88, 6.17], [5.09, 10.37, 10.21], [1.08, 4.97, 6.8], [8.24, 5.57, 0.24], [6.29, 1.3, 1.51], [3.44, 1.73, 3.38], [0.85, 0.37, 10.69], [7.19, 3.33, 7.08], [1.17, 10.1, 3.94], [3.57, 9.88, 7.36], [9.27, 8.02, 1.14], [2.09, 2.19, 6.05], [10.92, 5.15, 4.5], [2.13, 7.3, 5.15], [7.91, 2.51, 4.69], [4.2, 7.4, 3.09]], "Si": [[6.7, 2.45, 5.78], [1.31, 9.84, 10.79], [5.23, 7.98, 2.04], [8.76, 3.53, 7.58], [10.77, 5.42, 6.13], [5.06, 4.36, 4.18], [5.23, 8.79, 10.36], [3.11, 8.82, 8.52], [7.62, 4.78, 10.05], [10.48, 5.68, 3.05]]}}, "density": {"method": "The volume that VASP's r²SCAN+rVV10 gave after the learned potential's quench.", "known_error": "It was 4% from the measured density (root mean square) in 45 oxide glasses and dense films.", "g_per_cm3": 4.83}, "thermal_conductivity": {"method": "Calculated by the harmonic theory of Allen and Feldman, in r²SCAN+rVV10 without spin, by our plane-wave PAW DFT code. That relaxed the cell's atoms again at its volume, to 0.003 eV/Å, and found its force constants by perturbation theory, at 500 eV and Γ. They were interpolated to 4×4×4 wavevectors, with the long-ranged forces of the Born charges. A mode's diffusivity sums its couplings to the others by the heat flux, and we gave that sum's delta function a Gaussian's standard deviation of 1.2 meV, which is four spacings of the lower half of the modes. The modes have Bose–Einstein statistics, and the structure is frozen at every temperature. Anharmonicity, the long free paths of sound waves, any electrons' heat and a film's interfaces are left out.", "known_error": "It usually reads low, and it failed its check on films. For about 55 bulk oxide glasses at room temperature, it gave a median 0.8 of the measured value, and 0.65 to 1.1 for eight in ten. About a quarter of those were measured as diffusivities, which we multiplied by our own heat capacities. For 19 oxide and nitride films the median was 0.8 too, but that range was 0.5 to 1.6, and it predicted the changes between one laboratory's films no better than assuming none. In–Zn and In–Ga–Zn oxides read 0.45 to 0.75, and no oxide of Hf or Zr could be checked. Other temperatures are nearly unchecked, and the cold values can be much lower still, as Si₃N₄'s was at 100 K.", "at_300_k_w_per_m_k": 0.611, "along_x_y_and_z_at_300_k_w_per_m_k": [0.636, 0.549, 0.647], "by_temperature_w_per_m_k": {"100 K": 0.367, "150 K": 0.469, "200 K": 0.534, "250 K": 0.579, "300 K": 0.611, "400 K": 0.651, "500 K": 0.674, "600 K": 0.689}}, "dielectric_response": {"method": "Perturbation theory in r²SCAN+rVV10 by our DFT code, on a shifted 2×2×2 mesh, with the ions' part from the harmonic modes at Γ. One soft mode can dominate that part in a cell.", "known_error": "These weren't themselves checked against measurements. In 356 oxide cells both constants were a median 2% above those of a method in VASP, whose static constant erred by about 25% against measured oxides. That one was 1.6 to 1.8 times too high for five of nine films with much La or Zr, and only 0.4 to 0.6 of the four highest measured constants, those of Nb₂O₅, SrTa₂O₆, LaLuO₃ and a bismuth borate.", "electronic_dielectric_constant": 3.28, "static_dielectric_constant": 10.8, "mean_born_charges_e": {"Ge": 3.32, "In": 3.17, "O": -1.86, "Si": 3.33}}, "run_times": ["r²SCAN+rVV10 relaxation, perturbation theory with a field and Allen–Feldman sums in our DFT code (99 atoms): 503 s on 16 vCPUs (AMD EPYC)."]}